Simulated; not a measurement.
{"formula": "LaZr2Rh2", "space_group": "I4/mmm", "property": "orbital make-up of the electronic states", "method": {"name": "r²SCAN, with Löwdin's projections of the states", "program": "our DFT code", "known_error": "In our tests on 61 crystals, our DFT code and VASP agreed within 0.05 eV on a centre and 1 point on a share nine times in ten, but another choice of orbitals often changes a share by 10 to 60% of itself, and typically moves a centre by 0.1 eV, or by 0.3 for an early metal's d and 0.7 for a metal's p."}, "notes": ["Our DFT code projects the states on free atoms' orbitals, made orthogonal by Löwdin's method, and our own script averages over energy, so counts and shares are approximate.", "A shell's centre is the mean energy of the middle 80% of its filled states, over all its element's atoms, and its marks are the means around their 10% and 90% points. Its count includes its share of the bonds, so a formally empty shell has one too.", "Energies are from the Fermi level, and states are counted down to −12 eV, or −17 for La 5d and Zr 4d. A shell may have gaps between its marks, so its centre is a mean and needn't be a level. Weight in a distant band can pull a mark far out, and the centre too.", "Densities of states are of both spins, and are converged to about 5%, except beside narrow peaks and in dips. Those at the Fermi level are averaged over about 0.1 eV, so beside a steep edge they take in its tail.", "The rest of the states lies in shells that aren't named, such as most elements' outer s, or in no orbital, as between the atoms. Most metals' empty p shells aren't projected on, so their neighbours' counts and shares take in part of that weight.", "The d shell of La is wide enough to take in part of the neighbours' states, so its weight in the filled states and at the Fermi level can be too high.", "The f shell of La is empty in the free atom, so its count is mixed in from other states, and its weight in the filled states and at the Fermi level depends much on the projection."], "structure": {"cell": {"a": 4.569, "c": 10.866}, "sites": [["La", "2a", 0, 0, 0], ["Zr", "4d", 0, 0.5, 0.25], ["Rh", "4e", 0, 0, 0.3777]], "relaxed_in": "r²SCAN", "starting_structure": "a calculated one from the Alexandria database"}, "values": {"filled_shells": {"La 5d": {"electrons_per_atom": 2.1, "centre_eV": -1.83, "lower_mark_eV": -3.6, "upper_mark_eV": -0.2}, "La 4f": {"electrons_per_atom": 0.1, "centre_eV": -1.57, "lower_mark_eV": -3.3, "upper_mark_eV": -0.2}, "Zr 4d": {"electrons_per_atom": 3.0, "centre_eV": -2.1, "lower_mark_eV": -3.7, "upper_mark_eV": -0.3}, "Rh 4d": {"electrons_per_atom": 8.3, "centre_eV": -2.89, "lower_mark_eV": -3.7, "upper_mark_eV": -1.7}}, "states_at_the_fermi_level_per_eV_per_atom": 0.65, "mean_states_per_eV_per_atom_in_ranges_from_the_fermi_level": {"−1.5 to 0 eV": 0.74, "−0.3 to 0 eV": 0.81, "0 to 0.3 eV": 0.63, "0 to 1.5 eV": 0.9}, "shares_at_the_fermi_level_percent": {"Zr 4d": 47, "La 5d": 26, "Rh 4d": 11, "La 4f": 2, "the rest": 14}, "states_at_the_fermi_level_per_eV_per_atom_of_its_element": {"La 5d": 0.83, "La 4f": 0.063, "Zr 4d": 0.77, "Rh 4d": 0.18}}, "ground_state": {"method": "r²SCAN", "program": "our DFT code", "energy_above_hull_meV_per_atom": 52, "magnetic_order": "none"}, "notes_on_the_results": {"notes": ["Within 1.5 eV of the Fermi level the density of states, per eV and atom and averaged over about 0.1 eV, is highest (1.81) at the upper end of that range. Within 1.5 eV of the Fermi level it is lowest (0.44) at −1.45 eV."]}, "run_times": {"this_property": ["Our DFT code, r²SCAN single point with density of states (5 atoms, 9×9×9 k-mesh, 16×16×16 k-mesh for the density of states): 42 s on 4 vCPUs (AMD EPYC)."]}}